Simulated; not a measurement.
{"formula": "GdTiGe", "space_group": "P4/nmm", "property": "orbital make-up of the electronic states", "method": {"name": "r²SCAN, with Löwdin's projections of the states", "program": "our DFT code", "known_error": "In our tests on 61 crystals, our DFT code and VASP agreed within 0.05 eV on a centre and 1 point on a share nine times in ten, but another choice of orbitals often changes a share by 10 to 60% of itself, and typically moves a centre by 0.1 eV, or by 0.3 for an early metal's d and 0.7 for a metal's p."}, "notes": ["Our DFT code projects the states on free atoms' orbitals, made orthogonal by Löwdin's method, and our own script averages over energy, so counts and shares are approximate.", "A shell's centre is the mean energy of the middle 80% of its filled states, over all its element's atoms, and its marks are the means around their 10% and 90% points. Its count includes its share of the bonds, so a formally empty shell has one too.", "r²SCAN puts Gd's filled 4f states about 3 eV too high, and its empty ones too low.", "Energies are from the Fermi level, and states are counted down to −12 eV, or −17 for Gd 5d, Ti 3d, Ge 4s and Ge 4p. A shell may have gaps between its marks, so its centre is a mean and needn't be a level. Weight in a distant band can pull a mark far out, and the centre too.", "Densities of states are of both spins, and are converged to about 5%, except beside narrow peaks and in dips. Those at the Fermi level are averaged over about 0.1 eV, so beside a steep edge they take in its tail.", "The rest of the states lies in shells that aren't named, such as most elements' outer s, or in no orbital, as between the atoms. Most metals' empty p shells aren't projected on, so their neighbours' counts and shares take in part of that weight.", "The d shell of Gd is wide enough to take in part of the neighbours' states, so its weight in the filled states and at the Fermi level can be too high.", "These states are calculated without spin–orbit coupling, which would split Gd 4f.", "The remaining notes are on the crystal's structure and ground state.", "A real form can lie above another if it is made at high pressure or temperature. DFT can also misrank two forms, as r²SCAN puts rutile above anatase, and hcp Co above bcc.", "r²SCAN can give a metal moments that are too large, or that the real one lacks, and can choose the wrong order."], "values": {"filled_shells": {"Gd 5d": {"electrons_per_atom": 2.2, "centre_eV": -1.73, "lower_mark_eV": -6.1, "upper_mark_eV": -0.4}, "Gd 4f": {"electrons_per_atom": 7.0, "centre_eV": -5.12, "lower_mark_eV": -5.2, "upper_mark_eV": -5.0}, "Ti 3d": {"electrons_per_atom": 2.8, "centre_eV": -1.29, "lower_mark_eV": -3.6, "upper_mark_eV": -0.3}, "Ge 4s": {"electrons_per_atom": 1.4, "centre_eV": -8.45, "lower_mark_eV": -9.0, "upper_mark_eV": -6.9}, "Ge 4p": {"electrons_per_atom": 3.2, "centre_eV": -2.23, "lower_mark_eV": -3.7, "upper_mark_eV": -0.9}}, "states_at_the_fermi_level_per_eV_per_atom": 0.34, "mean_states_per_eV_per_atom_in_ranges_from_the_fermi_level": {"−1.5 to 0 eV": 0.81, "−0.3 to 0 eV": 0.62, "0 to 0.3 eV": 0.31, "0 to 1.5 eV": 0.67}, "shares_at_the_fermi_level_percent": {"Ti 3d": 61, "Gd 5d": 26, "Ge 4p": 5, "Gd 4f": 1, "the rest": 6}, "states_at_the_fermi_level_per_eV_per_atom_of_its_element": {"Gd 5d": 0.27, "Gd 4f": 0.009, "Ti 3d": 0.62, "Ge 4s": 0.003, "Ge 4p": 0.054}}, "structure": {"origin_choice": 2, "cell": {"a": 4.047, "c": 7.859}, "sites": [["Gd", "2c", 0.25, 0.25, 0.3524], ["Ti", "2a", 0.75, 0.25, 0], ["Ge", "2c", 0.25, 0.25, 0.7677]], "relaxed_in": "r²SCAN", "starting_structure": "a measured one from the Crystallography Open Database"}, "ground_state": {"method": "r²SCAN", "program": "our DFT code", "energy_above_hull_meV_per_atom": 6, "magnetic_order": "antiferromagnetic"}, "notes_on_the_results": {"notes": ["Within 1.5 eV of the Fermi level the density of states, per eV and atom and averaged over about 0.1 eV, is highest (1.48) at −0.75 eV. It stays above half of that from −0.97 to −0.38 eV. Within 1.5 eV of the Fermi level it is lowest (0.30) at +0.10 eV.", "The remaining notes are on the crystal's structure and ground state.", "The crystal lies 6 meV per atom above another structure of this formula, a measured one (COD 1522160) in space group I4/mmm."]}, "run_times": {"this_property": ["Our DFT code, r²SCAN single point with density of states (12 atoms, 243 k-points, 1,280-point k-mesh for the density of states, spin-polarised): 66 s on 16 vCPUs (AMD EPYC)."]}}